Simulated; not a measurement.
{"formula": "ScCu2In", "space_group": "P6_3/mmc", "property": "electric field gradients and quadrupole couplings", "method": {"name": "r²SCAN", "program": "dft", "known_error": "In our tests on 74 crystals, 83 quadrupole couplings of various elements lay typically 10% from the measured ones, and within 25% four times in five, though small ones can be far off."}, "notes": ["The gradients are for atoms at rest. Vzz is the tensor's principal value of largest size. A coupling is the size of eQVzz/h, for the isotope's tabulated quadrupole moment Q (Stone, IAEA, INDC(NDS)-0833, 2021).", "Spin–orbit coupling is left out, which can move the gradients at and beside In. In our tests it moved some heavy elements' by next to nothing, and Bi's in Bi₂Se₃ by over half."], "caution": "Some of these results are doubtful; see the notes after them.", "structure": {"cell": {"a": 4.396, "c": 8.016}, "sites": [["Sc", "2c", "1/3", "2/3", 0.25], ["Cu", "4f", "1/3", "2/3", 0.5943], ["In", "2a", 0, 0, 0]], "relaxed_in": "r²SCAN", "starting_structure": "a calculated one from the Open Quantum Materials Database"}, "values": {"sites": {"Sc": {"Vzz_1e21_V_per_m2": -1.32, "asymmetry": 0.0, "isotope": "45Sc", "quadrupole_coupling_size_MHz": 7.01, "highest_NQR_line_MHz": 1.5}, "Cu": {"Vzz_1e21_V_per_m2": -1.71, "asymmetry": 0.0, "Vzz_axis": "along c (along its bonds to Cu and Sc)", "isotope": "63Cu", "quadrupole_coupling_size_MHz": 9.08, "highest_NQR_line_MHz": 4.54}, "In": {"Vzz_1e21_V_per_m2": 19.4, "asymmetry": 0.0, "isotope": "115In", "quadrupole_coupling_size_MHz": 363, "highest_NQR_line_MHz": 60.4}}}, "ground_state": {"method": "r²SCAN", "program": "dft", "energy_above_hull_meV_per_atom": 40, "magnetic_order": "none"}, "notes_on_the_results": {"notes": ["By Löwdin's projections, Cu's d orbitals hold 9.72 electrons, and dxy + dx²−y² − (dxz + dyz)/2 − dz² is 0.00, with z along the axis of Vzz. These counts move charge from anions to cations, so they compare only between sites with like neighbours, and to about 0.03 electron. A positive imbalance makes Vzz more positive, but uneven p orbitals, which aren't counted, often outweigh it.", "At Sc and In, a coarser mesh of k-points may change the gradient by up to a quarter, or by 0.04 × 10²¹ V/m² where it is small.", "The remaining notes are on the crystal's structure and ground state.", "Another structure of this formula, a measured one (COD 1524629) in space group Fm-3m, lies 32 meV per atom below the crystal."]}, "run_times": {"this_property": ["r²SCAN single point with electric field gradients (8 atoms, 3,610 k-points): 13 s on 16 vCPUs (AMD EPYC).", "r²SCAN single point with electric field gradients (8 atoms, 1,800 k-points): 25 s on 4 vCPUs (AMD EPYC).", "r²SCAN single point (8 atoms, 726 k-points): 20 s on 4 vCPUs (AMD EPYC).", "Together these used 6.5 vCPU-minutes."]}}